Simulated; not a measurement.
{"formula": "Si", "space_group": "Cmcm", "property": "quasiparticle band gap", "method": {"name": "G₀W₀ from r²SCAN, without phonons or spin–orbit coupling", "program": "dft", "known_error": "In our tests on 44 semiconductors without heavy atoms, none an oxide, G₀W₀ from r²SCAN missed the measured band gap by 0.15 eV on average, and was more often too wide."}, "notes": ["The DFT code gives the quasiparticle levels, and our own scripts extrapolate them in plane waves and k-points and interpolate them onto a denser mesh of k-points.", "Coordinates of k are in the reciprocal axes of the conventional cell."], "caution": "Some of these results are doubtful; see the notes after them.", "values": {"band_gap_eV": 1.16, "gap_type": "indirect, but nearly direct", "valence_top_at": "zone-boundary point k = (0, 1, 0)", "conduction_bottom_at": "near k = (0, 0.8, 0)", "least_direct_gap_eV": 1.2, "least_direct_gap_at": "zone-boundary point k = (0, 1, 0)", "numerical_error_eV": 0.06, "quasiparticle_weight_at_valence_top": 0.76, "quasiparticle_weight_at_conduction_bottom": 0.78, "gap_between_the_same_states_in_r²SCAN_eV": 0.7, "gap_between_the_same_states_with_bare_exchange_eV": 5.5}, "measured": ["Measured: band gap 1.3 eV (Si24, orthorhombic, direct, approximate value).", "Measured: band gap 1.29 eV (powder, optical absorption edge).", "Measured: smallest direct gap 1.39 eV (powder, optical absorption edge).", "Measured: smallest direct gap 1.51 eV (single crystal, optical absorption)."], "structure": {"cell": {"a": 3.83, "b": 10.719, "c": 12.685}, "sites": [["Si", "8f", 0, 0.0287, 0.0906], ["Si", "8f", 0, 0.2427, 0.0549], ["Si", "8f", 0, 0.4287, 0.1573]], "relaxed_in": "r²SCAN", "starting_structure": "a calculated one from the Materials Project"}, "ground_state": {"method": "r²SCAN", "program": "dft", "energy_above_hull_meV_per_atom": 110, "band_gap_eV": 0.7, "magnetic_order": "none"}, "notes_on_the_results": {"notes": ["Those differ slightly, which adds to the error of any difference between the runs, and can by itself fail a check.", "At their nearest, the two edges' k-points lie 0.12 Å⁻¹ apart.", "Other k-points, in another valley or along a flat band, lie so near an edge in energy that whether the gap is direct is too close to tell. Taken at face value, the conduction band is 0.02 eV higher at the zone-boundary point k = (0, 1, 0.5) than at a point near k = (0, 0.8, 0).", "On 54 k-points, with the screening and the empty bands cut off at 100 eV, G₀W₀'s gap is an unconverged 1.02 eV. Extrapolating the mesh, from 24 and 54 points, changes that by −0.02 eV. Extrapolating the basis, by runs with harder PAW files and cutoffs of up to 260 eV on a coarser mesh, and by a remainder that is fitted to higher cutoffs in small cells, changes it by +0.16 eV. An edge lies between the mesh's points, where the correction is interpolated. The numerical error is about ±0.06 eV, mostly from the basis.", "The remaining notes are on the crystal's structure and ground state.", "Another structure of this formula, a measured one (COD 4104917) in space group Fd-3m, lies 110 meV per atom below the crystal."]}, "run_times": {"this_property": ["G₀W₀@r²SCAN quasiparticle energies with their ground state, 2 runs (12 atoms, 615 bands, 100 eV screening cutoff): 10 s (4 k-points) and 35 s (24 k-points) on 4 vCPUs (Intel Xeon).", "G₀W₀@r²SCAN quasiparticle energies with their ground state (12 atoms, 54 k-points, 615 bands, 100 eV screening cutoff): 35 s on 16 vCPUs (Intel Xeon).", "G₀W₀@r²SCAN quasiparticle energies with their ground state, 2 runs (12 atoms, 4 k-points): 57 s (660 bands, 105 eV screening cutoff) and 3.5 min (1,277 bands, 165 eV screening cutoff) on 4 vCPUs (Intel Xeon).", "G₀W₀@r²SCAN quasiparticle energies with their ground state (12 atoms, 4 k-points, 2,503 bands, 260 eV screening cutoff): 6.2 min on 16 vCPUs (Intel Xeon).", "r²SCAN single point with band energies (12 atoms, 96 k-points, bands at 25 k-points): 9 s on 4 vCPUs (Intel Xeon).", "Together these used 2.2 vCPU-hours."]}}